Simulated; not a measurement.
{"defect": "a vacancy of O", "place": "7.1 Å from the electrode's outer plane at interface 1, in the amorphous Al₂O₃", "stack": "amorphous Al₂O₃ between TaN(001) electrodes", "series": ["A vacancy of O, in a stack of amorphous Al₂O₃ between TaN(001) electrodes, by its depth"], "model": "The clean cell has 315 atoms and an area of 126 Å², with sides of 11.2 and 11.2 Å. It repeats the electrode and the oxide with no vacuum, so it's a shorted capacitor with two interfaces, whose outer planes of metal are 17.7 Å apart. The electrode is 5 atomic planes of stoichiometric rock-salt TaN(001). It has r²SCAN's lattice. The oxide has its exact formula, with no further oxygen for the electrode. So thin a glass lies partly in layers along the electrodes. The learned potential PET-MAD melted the oxide and cooled it over 19 ps to its bulk's density, with springs that kept the electrode whole and the layers from mixing. r²SCAN took one of 2 such stacks, in which less space charge was frozen than in the lowest, tried 14 local disturbances on it (none of the last round lowered it by over 0.06 eV), and relaxed its atoms and period. It is one model, and a real interface has many structures. A barrier comes from a straight line through the oxide's inner potentials, extended towards the metal, though in a glass they can bend. ", "method": "Plane-wave PAW DFT, with waves that fade out about a cutoff of 510 eV and end at 561, a shifted 2×2×1 k-mesh and 0.2 eV of Gaussian smearing, extrapolated to none. The meta-GGA r²SCAN and the screened hybrid HSE06 each relaxed all the atoms, and the meta-GGA LAK is a single point on r²SCAN's structures. Each functional's last run had a search for lower electronic states, and a free spin unless a note says otherwise. A hybrid gives the oxide the widest gap of these, and is the least suited to the metal. The learned potential PET-MAD relaxed 15 starts at this site. r²SCAN relaxed 4 of the resulting forms and the unrelaxed site, and then the lowest with its ions moved as for a higher and a lower charge. HSE06 began from r²SCAN's lowest, from any near rival of another charge, from the unrelaxed site, and with those moves if a level lay near the Fermi level. Before r²SCAN's lowest form was chosen, another learned potential relaxed 64 distortions of the best so far, and r²SCAN relaxed 1 of the new forms that it gave. The lattice is the clean stack's. Every formation energy includes r²SCAN's step to a 4×4×1 mesh, which is +0.00 eV. The oxide's band edges are its bulk's in the same functional, lined up by the potential at its inner atoms. A glass's lie in the tails of its bands. The cell is neutral, so any charge on the defect comes from the electrodes, whose Fermi level sets it. Every value is for this cell's 8.0 × 10¹³ defects per cm², with no correction to a lone defect. Inside the oxide that density favours smaller charges, lowers a positive defect's levels and raises a negative one's. No value has vibrations or temperature.", "known_errors": "Against 10 measured barriers for electrons, in stacks with stoichiometric interfaces, HSE06 was 1.34 eV off on average (42% of their size), mostly too low. That failed our check, as it did no better between like cases than predicting no change. Against 8 measured barriers for electrons, in stacks with oxidised interfaces, HSE06 was 0.80 eV off on average (25% of their size), mostly too low. That failed our check, as it did no better between like cases than predicting no change. A defect's shift of the barrier had the measured sign in 9 of 9 cases in HSE06, as a median over sites, though 7 of those medians were under 0.1 eV. No formation energy or size of a shift was checked. Where this model's barriers differ from a real gate's, a defect inside the oxide can take another charge there, and its energy differs by about its charge times that. In r²SCAN, doubling the cell's area (at one k-point) lowered the formation energies of charged defects inside the oxide by 0.07 to 0.21 eV in HfO₂ (four cases, averaging 3.5% of their mean size) and by 0.4 to 0.5 eV in SiO₂ (three, 23%). It moved two in amorphous Al₂O₃ by −0.1 and +0.7 eV, the second of which had rebuilt the small cell's glass, and two at an interface by up to 0.06 eV. A harder search, from other random starts, agreed within 0.02 eV in 22 of 23 sampled cases, and lowered one O vacancy in a glass by 1.4 eV (23%). Both used only PET-MAD. Further starts from another learned potential lowered 5 of 50 cases by over 0.1 eV, by a median of 0.4 eV (19%) and up to 4.8, and the method says whether this case had those. No search annealed, so a lower form can still be missed, above all in a glass.", "notes": ["The clean oxide has filled states of its own in its gap, 1.7 eV under the Fermi level in r²SCAN.", "In HSE06, LAK and r²SCAN the program warned that some Bader basins are unstable, as they can be in a metal, so those atoms' charges are less sure."], "conventions": "A formation energy exchanges atoms with O₂ molecules. Edges and peaks count from the Fermi level, and the near atoms' places from the defect, with z rising through the oxide from interface 1 to 2. The barrier runs from the Fermi level to the oxide's conduction edge, and HSE06's is for its own relaxed stack. The bands' shift fades towards a far electrode because the two are shorted. A peak is one in the density of Kohn–Sham states on the oxide's atoms near the defect, between −5 and +2.8 eV, and isn't a charge transition level. An orbital of both spins that lay wholly on those atoms would count as two states. The defect's charge state counts from the clean site, and is inferred from the count of electrons, the spin and the electrode's gain of Bader electrons, where those agree. Other charge states are given if they were found within 0.7 eV in r²SCAN, or 0.35 in HSE06. The electrode's gain is a tenth to four fifths of the charge, since the oxide's polarisation offsets part of it, and its outer layer can take part. The energy of moving this site's O atom elsewhere is the vacancy's formation energy plus that of the O in its new place, in a separate cell with r²SCAN's structure, so the two don't interact. An O that is added at the interface often takes another's site and pushes that one along it or into the oxide, so its energy depends on this model's structure.", "the_site_in_the_clean_stack_in_r²SCAN": [{"atom": "O203", "bonds_angstrom": ["Al 1.75", "Al 1.84", "Al 1.89"], "bader_charge": -1.72}], "formation_energy_eV": {"HSE06": 6.43, "LAK": 6.72, "r²SCAN": 6.72}, "inferred_charge_state": {"HSE06": "0", "LAK": "0", "r²SCAN": "0"}, "other_charge_states_found_eV_higher": {"HSE06": {"−1": 0.34}, "LAK": {"−1": 0.19}, "r²SCAN": {"−1": 0.33}}, "moving_its_O_to_the_nearer_interface_eV": {"HSE06": 1.39, "LAK": 1.32, "r²SCAN": 1.38}, "agreement_of_the_functionals": {"formation_energy": "the same sign in all, with a spread of 0.29 eV, or 4% of its mean size"}, "relaxed_structure": {"HSE06": {"bonds_angstrom": {"Al136": {"O262": 1.81, "O173": 1.82, "O286": 1.83, "Al150": 2.73}, "Al150": {"O206": 1.83, "O254": 1.86, "O243": 1.88, "O210": 1.93, "Al136": 2.73}, "Al248": {"O279": 1.73, "O232": 1.74, "O254": 1.77, "O242": 1.94}}, "distances_across_the_vacancy_angstrom": {"Al150–Al248": {"now": 2.93, "clean": 2.73}, "Al136–Al150": {"now": 2.73, "clean": 3.11}, "Al136–Al248": {"now": 3.46, "clean": 3.43}}, "new_bonds_between_host_atoms_angstrom": {"Al136–Al150": 2.73}, "largest_move_of_a_host_atom_angstrom": {"beyond": 0.08}, "near_atoms_angstrom": {"Al136": [1.04, -0.99, -0.73], "Al150": [-1.58, -0.51, -0.11], "Al248": [-0.19, 1.99, 0.55], "O254": [-1.62, 1.34, -0.27], "O173": [2.16, 0.17, -1.56], "O279": [-0.16, 1.73, 2.26], "O243": [-1.63, -2.38, -0.31], "O286": [2.32, -1.83, 0.27], "O262": [0.48, -2.11, -2.04], "O290": [2.07, -0.06, 2.18], "O206": [-2.6, -0.57, 1.42], "O242": [1.58, 2.58, 0.0], "O210": [-2.67, -0.35, -1.69], "Al142": [1.73, -1.86, 1.99], "Al225": [2.05, 1.92, -1.63], "O247": [-0.29, -0.56, 3.44], "Al217": [0.98, 0.79, 3.36], "O232": [-0.56, 3.66, 0.23]}}, "r²SCAN": {"bonds_angstrom": {"Al136": {"O262": 1.81, "O173": 1.81, "O286": 1.83, "Al150": 2.75}, "Al150": {"O206": 1.83, "O254": 1.86, "O243": 1.88, "O210": 1.92, "Al136": 2.75}, "Al248": {"O279": 1.73, "O232": 1.75, "O254": 1.77, "O242": 1.95}}, "distances_across_the_vacancy_angstrom": {"Al150–Al248": {"now": 2.92, "clean": 2.73}, "Al136–Al150": {"now": 2.75, "clean": 3.12}, "Al136–Al248": {"now": 3.45, "clean": 3.43}}, "new_bonds_between_host_atoms_angstrom": {"Al136–Al150": 2.75}, "largest_move_of_a_host_atom_angstrom": {"within 5 Å": 0.35, "beyond": 0.07}}}, "other_minima_without_the_electronic_search": {"HSE06": [{"eV_higher": 0.2}, {"eV_higher": 0.34, "spin_in_the_oxide_muB": 0.9}], "r²SCAN": [{"eV_higher": 0.33, "spin_in_the_oxide_muB": 0.9}, {"eV_higher": 0.51}]}, "electrons": {"HSE06": {"oxide_edges_nearest_the_defect_in_the_clean_stack_eV": {"valence": -4.66}, "those_edges_as_the_layer_of_defects_shifts_them_eV": {"valence": -4.75, "conduction": 0.69}, "peaks_that_it_adds_in_that_gap": [{"eV": -2.89, "state": "filled", "states_on_the_near_atoms": 1.7, "mostly_on": ["Al136", "Al150"]}], "bader_electrons_gained_by_the_electrode": 0.0, "bader_charges": {"Al136": 1.28, "Al150": 2.39, "Al248": 2.54}, "their_changes_from_the_clean_stack": {"Al136": -1.29, "Al150": -0.19, "Al248": -0.04}, "spin_on_the_near_atoms_muB": 0.0, "shift_of_the_oxide's_bands_eV_by_distance_from_that_interface": {"4 Å": -0.01, "7 Å": -0.07, "10 Å": -0.06, "12 Å": -0.05, "14 Å": -0.03}}, "LAK": {"oxide_edges_nearest_the_defect_in_the_clean_stack_eV": {"valence": -4.02}, "those_edges_as_the_layer_of_defects_shifts_them_eV": {"valence": -4.11, "conduction": 0.38}, "peaks_that_it_adds_in_that_gap": [{"eV": -2.76, "state": "filled", "states_on_the_near_atoms": 1.7, "mostly_on": ["Al136", "Al150"]}], "bader_electrons_gained_by_the_electrode": -0.01, "bader_charges": {"Al136": 1.22, "Al150": 2.43, "Al248": 2.56}, "their_changes_from_the_clean_stack": {"Al136": -1.37, "Al150": -0.16, "Al248": -0.04}, "spin_on_the_near_atoms_muB": 0.0, "shift_of_the_oxide's_bands_eV_by_distance_from_that_interface": {"4 Å": -0.01, "7 Å": -0.07, "10 Å": -0.05, "12 Å": -0.04, "14 Å": -0.03}}, "r²SCAN": {"oxide_edges_nearest_the_defect_in_the_clean_stack_eV": {"valence": -3.85}, "those_edges_as_the_layer_of_defects_shifts_them_eV": {"valence": -3.94}, "peaks_that_it_adds_in_that_gap": [{"eV": -2.53, "state": "filled", "states_on_the_near_atoms": 1.7, "mostly_on": ["Al136", "Al150"]}], "bader_electrons_gained_by_the_electrode": -0.01, "bader_charges": {"Al136": 1.27, "Al150": 2.41, "Al248": 2.54}, "their_changes_from_the_clean_stack": {"Al136": -1.31, "Al150": -0.18, "Al248": -0.05}, "spin_on_the_near_atoms_muB": 0.0, "shift_of_the_oxide's_bands_eV_by_distance_from_that_interface": {"4 Å": -0.01, "7 Å": -0.07, "10 Å": -0.05, "12 Å": -0.04, "14 Å": -0.02}}}, "run_times": ["search of the defect's forms with the learned potential PET-MAD, 3 runs (314 to 316 atoms): 301 to 655 s each on 16 vCPUs (AMD EPYC, Intel Xeon).", "relaxation with r²SCAN, 19 runs (315 to 316 atoms): 122 to 2,348 s each on 16 vCPUs (AMD EPYC, AMD EPYC 9755, AMD EPYC 9R45, Intel Xeon, Intel Xeon 6975P-C).", "single point with r²SCAN, 4 runs (315 to 316 atoms): 349 to 3,450 s each on 32 vCPUs (AMD EPYC, Intel Xeon).", "relaxation with r²SCAN, 8 runs (314 atoms): 534 to 1,850 s each on 32 vCPUs (AMD EPYC, AMD EPYC 9755, Intel Xeon).", "relaxations with a learned potential, and not DFT, 3 runs (314 to 316 atoms): 13 to 17 s each on one shared H100.", "single point with r²SCAN, 6 runs (314 to 316 atoms): 20 to 52 s each on one H100.", "single point with HSE06, 2 runs (315 atoms): 201 to 207 s each on one H200.", "relaxation with HSE06 (315 atoms): 94 s on one H200.", "relaxation with HSE06, 4 runs (314 atoms): 59 to 125 s each on one H100.", "single point with HSE06, 5 runs (314 to 316 atoms): 206 to 342 s each on one H100.", "single point with LAK (315 atoms): 772 s on 32 vCPUs (AMD EPYC).", "single point with LAK, 5 runs (314 to 316 atoms): 41 to 109 s each on one H100.", "survey of an interstitial's places with the learned potential PET-MAD, 2 runs (316 atoms): 171 to 207 s each on 16 vCPUs (AMD EPYC, Intel Xeon).", "single point with PBEsol (315 atoms): 414 s on 32 vCPUs (AMD EPYC).", "single point with PBEsol, 2 runs (316 atoms): 35 to 36 s each on one H100.", "relaxation with r²SCAN, 2 runs (315 atoms): 25 to 28 s each on one H100."]}